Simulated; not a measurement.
{"material": "amorphous SiO₂/largely crystalline HfO₂ with an oxide layer of 50% Al and 50% Zr", "family": "dipole layers between amorphous silica and largely crystalline hafnia", "design": {"dopant": "Al", "codopant": "Zr", "share": 50}, "added_cations_1e14_per_cm2": {"Al": 3.63, "Zr": 3.63}, "method": "Learned potentials made this structure. NEP89 quenched the two films, and PET-MAD relaxed them, and then, with every mass set to 25 u, melted the middle of the stack at 5000 K, held it at 3200 K for 4.5 ps, cooled it to 1400 K in 9 ps and then to 100 K, and relaxed it. r²SCAN at 500 eV (PAW, Γ point, dipole correction) then relaxed it for up to 12 steps, towards 0.12 eV/Å. Atoms tagged 0 stayed where the potentials put them, and those tagged 2 moved as one body. The undoped stacks' and crystalline oxides' values were calculated beforehand in the DFT code, with the same PAW files. A threshold shift is the vacuum step of a blank, which is the same stack with a layer of HfO₂, less this stack's.", "check_against_measurements": "This method missed its check: for six elements, differences between mean shifts were 0.32 V off, where 0.25 was allowed and predicting no change gives 0.44. That supports a large change's direction, and not its size. The other quantities are unchecked. Measured with Al alone, in other stacks: +40 mV for each 10¹⁴/cm² (Suarez-Segovia et al., IEEE Electron Device Letters), and +0.12 V for 0.56 nm of its oxide (Zheng et al., IEEE Transactions on Electron Devices, 2022). No measured shift was compared for Zr.", "limits": "There is no silicon channel, gate metal or fixed charge, and the layer was put at the interface by hand. The potentials have no explicit long-range electrostatics. PET-MAD's energies favour large dipoles more than r²SCAN's do, so it probably exaggerates differences between layers. The slab's free faces can set its gap. The melt's height is fixed by an assumed volume for each oxide, which the added thickness mostly repeats.", "note": "This is one small glass. Its step scatters from glass to glass by 0.6 to 1.2 V, depending on the layer, so only the mean of many is a prediction. A state's shares are as the DFT code divides it among the atoms, and another division would give other shares.", "zero_of_the_shifts": "The blank only adds HfO₂ to HfO₂, which should shift nothing, yet its vacuum step lies 0.26 ± 0.05 V from that of the stack with no layer, for an unknown cause. So the zero of these shifts is unsure by about that much, and those from the blank were mostly more negative than the measured ones.", "threshold_shift_of_all_cells_V": {"mean": 0.092, "standard_error": 0.076, "cells": 128, "mean_from_the_stack_with_no_layer": 0.357}, "r2SCAN": {"vacuum_step_hafnia_less_silica_eV": -1.171, "slab_gap_eV": 4.234, "highest_filled_state_shares": {"Si": 0.0, "O": 0.95, "Hf": 0.05, "Zr": 0.0, "Al": 0.0}, "lowest_empty_state_shares": {"Si": 0.0, "O": 0.38, "Hf": 0.61, "Zr": 0.01, "Al": 0.0}, "threshold_shift_V": -0.971, "largest_force_left_eV_per_angstrom": 0.106, "dopants": {"Al": {"effective_coordination_number": 4.42, "oxygen_bond_angstrom": 1.815, "share_of_its_oxygens_on_Si": 0.15, "share_of_its_oxygens_on_Hf": 0.54}, "Zr": {"effective_coordination_number": 5.07, "oxygen_bond_angstrom": 2.078, "share_of_its_oxygens_on_Si": 0.37, "share_of_its_oxygens_on_Hf": 0.47}}, "Si_O_Si_bridges": 41, "oxygens_on_one_Si": 14, "O_O_bonds": 0}, "structure_from_the_learned_potentials": {"cell_angstrom": [10.5, 10.5, 29.0], "elements": "Si Si O O O Si O Si Si O O Si O O Si O O O O O O Si O O Si Si Si Si O O O Si O O O O Si O Si O O O O O Si O O O Si O O Si O Si O O Si O O O Si O Si O O O O O Si O Si O Hf O Hf O O O O O O O O O Hf Hf Hf Hf O O O O O O O Hf Hf Hf O O O O O Hf Hf O O O O Hf O Hf O O O Hf O Hf Hf O Hf O O Hf O O O O Hf Hf Hf O Hf O O O O O Hf O Hf O O O Zr O Zr O O O O O O Al O Al O O Zr O O Al O O Al Zr", "tags": "1101001110111000010010110100001001100010000000110111110001011111001110111111111111212121212221121122212222212222121221221212122121211121211112221111111111111111111111", "positions_angstrom": [[7.454, 6.888, 11.527], [5.651, 7.501, 9.5], [6.332, 1.3, 5.228], [2.308, 1.266, 9.879], [5.314, 8.679, 8.435], [4.929, 1.329, 6.082], [4.192, 1.758, 11.673], [7.5, 3.865, 10.506], [0.252, 8.701, 13.14], [9.841, 3.925, 6.955], [5.954, 3.406, 10.613], [2.44, 1.93, 15.93], [5.091, 8.594, 17.502], [1.359, 10.039, 5.474], [8.41, 9.022, 7.422], [3.289, 8.158, 5.655], [5.456, 6.79, 6.451], [7.543, 5.301, 11.294], [3.045, 9.826, 7.667], [9.927, 9.384, 6.993], [4.436, 6.574, 10.001], [8.284, 3.799, 7.416], [10.38, 1.236, 10.804], [2.197, 9.289, 17.826], [10.483, 0.13, 6.12], [4.408, 4.032, 16.393], [7.74, 1.018, 6.002], [6.879, 6.454, 7.146], [4.402, 2.863, 6.162], [0.426, 1.409, 6.99], [1.78, 7.996, 13.309], [3.821, 6.833, 6.434], [3.861, 0.31, 5.391], [5.769, 0.502, 16.549], [4.442, 7.594, 13.584], [8.003, 7.577, 6.817], [0.567, 2.962, 7.381], [3.082, 6.84, 7.912], [1.053, 2.185, 10.298], [7.867, 2.301, 6.989], [8.279, 9.181, 9.014], [9.19, 0.723, 5.248], [6.716, 6.516, 8.765], [3.444, 5.372, 5.807], [4.472, 10.071, 8.441], [1.948, 3.514, 6.807], [9.388, 5.878, 15.724], [4.387, 10.304, 10.009], [2.856, 9.693, 6.037], [8.762, 7.532, 10.891], [8.327, 2.726, 11.273], [3.389, 5.765, 9.101], [6.28, 7.872, 10.935], [9.01, 1.314, 11.649], [8.104, 3.951, 9.008], [0.556, 2.949, 8.999], [3.469, 4.04, 6.757], [2.302, 5.268, 10.189], [7.447, 10.14, 6.784], [1.847, 6.185, 15.894], [5.088, 3.045, 11.943], [10.376, 9.147, 11.575], [2.436, 4.512, 11.643], [1.538, 3.178, 11.486], [3.98, 4.497, 8.262], [5.157, 0.792, 7.615], [3.997, 4.262, 12.085], [8.201, 10.449, 11.195], [3.367, 0.639, 10.918], [7.414, 4.981, 6.721], [8.973, 9.122, 10.607], [9.647, 7.777, 13.844], [7.223, 6.548, 19.544], [7.474, 7.802, 17.889], [7.651, 1.92, 19.524], [2.49, 2.968, 20.047], [0.494, 1.3, 18.745], [6.853, 5.396, 17.792], [9.128, 5.944, 19.669], [3.138, 3.358, 15.587], [5.889, 8.132, 20.156], [3.182, 0.676, 15.131], [2.314, 9.688, 23.764], [4.217, 10.487, 19.072], [2.312, 3.004, 22.238], [6.036, 6.757, 16.605], [5.812, 8.253, 22.244], [7.43, 9.692, 17.047], [4.062, 6.85, 21.758], [5.558, 5.485, 19.989], [9.314, 9.684, 23.768], [7.562, 9.372, 21.951], [2.312, 1.628, 23.711], [9.928, 8.683, 19.785], [9.592, 9.969, 16.855], [4.064, 0.339, 23.336], [4.009, 1.932, 19.313], [0.489, 3.262, 19.16], [2.313, 6.878, 23.713], [0.562, 9.371, 21.948], [0.565, 6.851, 21.757], [7.929, 2.894, 17.917], [0.562, 4.122, 21.945], [5.812, 3.005, 22.238], [7.564, 0.337, 23.337], [2.31, 4.436, 23.765], [7.561, 6.852, 21.758], [1.907, 5.341, 12.909], [4.061, 1.6, 21.754], [7.563, 5.588, 23.337], [0.565, 1.6, 21.752], [9.313, 3.004, 22.238], [9.319, 2.974, 20.158], [5.814, 4.433, 23.767], [4.082, 3.905, 18.042], [4.062, 5.588, 23.339], [7.564, 1.6, 21.754], [3.954, 10.153, 16.868], [0.563, 5.587, 23.336], [9.313, 6.875, 23.711], [0.282, 9.88, 18.429], [4.063, 4.122, 21.95], [0.639, 7.219, 17.71], [9.313, 8.254, 22.242], [5.79, 3.261, 16.083], [4.066, 9.374, 21.947], [9.313, 1.624, 23.707], [7.854, 0.129, 15.2], [2.314, 8.254, 22.241], [4.1, 8.512, 19.442], [0.564, 0.339, 23.334], [1.57, 5.182, 19.531], [3.691, 5.195, 19.571], [8.308, 2.66, 15.25], [5.812, 9.682, 23.772], [5.766, 2.557, 19.985], [9.313, 4.434, 23.765], [2.263, 8.084, 20.187], [9.783, 0.802, 15.018], [0.868, 1.866, 15.76], [0.364, 6.831, 19.701], [5.814, 1.622, 23.705], [7.563, 4.122, 21.948], [5.81, 6.873, 23.713], [8.107, 4.249, 16.479], [5.298, 9.993, 13.798], [3.276, 9.548, 13.772], [7.241, 7.246, 13.101], [3.062, 1.54, 17.425], [9.261, 1.329, 13.209], [3.156, 8.481, 15.683], [3.532, 6.776, 18.296], [10.429, 4.243, 17.479], [0.315, 5.774, 16.667], [7.667, 0.142, 18.765], [6.021, 8.393, 13.798], [6.946, 8.174, 15.36], [4.423, 5.587, 15.871], [6.541, 1.694, 14.911], [2.703, 10.219, 12.035], [5.945, 2.689, 13.257], [8.329, 6.902, 14.63], [0.536, 10.005, 14.103], [7.077, 5.683, 15.237], [2.318, 7.579, 17.063], [2.878, 6.454, 14.188]]}, "structure_after_r2SCAN": {"cell_angstrom": [10.5, 10.5, 29.0], "elements": "Si Si O O O Si O Si Si O O Si O O Si O O O O O O Si O O Si Si Si Si O O O Si O O O O Si O Si O O O O O Si O O O Si O O Si O Si O O Si O O O Si O Si O O O O O Si O Si O Hf O Hf O O O O O O O O O Hf Hf Hf Hf O O O O O O O Hf Hf Hf O O O O O Hf Hf O O O O Hf O Hf O O O Hf O Hf Hf O Hf O O Hf O O O O Hf Hf Hf O Hf O O O O O Hf O Hf O O O Zr O Zr O O O O O O Al O Al O O Zr O O Al O O Al Zr", "tags": "1101001110111000010010110100001001100010000000110111110001011111001110111111111111212121212221121122212222212222121221221212122121211121211112221111111111111111111111", "positions_angstrom": [[7.323, 6.915, 11.547], [5.621, 7.486, 9.478], [6.332, 1.3, 5.228], [2.254, 1.273, 9.882], [5.314, 8.679, 8.435], [4.929, 1.329, 6.082], [4.108, 1.729, 11.696], [7.426, 3.886, 10.48], [0.036, 8.783, 13.183], [9.841, 3.925, 6.955], [5.902, 3.339, 10.54], [2.177, 2.082, 15.877], [4.651, 8.682, 17.524], [1.359, 10.039, 5.474], [8.41, 9.022, 7.422], [3.289, 8.158, 5.655], [5.456, 6.79, 6.451], [7.39, 5.33, 11.271], [3.045, 9.826, 7.667], [9.927, 9.384, 6.993], [4.432, 6.534, 9.99], [8.284, 3.799, 7.416], [10.314, 1.271, 10.831], [1.865, 9.478, 17.779], [10.483, 0.13, 6.12], [4.096, 4.193, 16.384], [7.74, 1.018, 6.002], [6.879, 6.454, 7.146], [4.402, 2.863, 6.162], [0.426, 1.409, 6.99], [1.53, 8.049, 13.333], [3.821, 6.833, 6.434], [3.861, 0.31, 5.391], [5.507, 0.588, 16.516], [4.208, 7.651, 13.65], [8.003, 7.577, 6.817], [0.567, 2.962, 7.381], [3.082, 6.84, 7.912], [1.005, 2.192, 10.314], [7.867, 2.301, 6.989], [8.279, 9.181, 9.014], [9.19, 0.723, 5.248], [6.716, 6.516, 8.765], [3.444, 5.372, 5.807], [4.472, 10.071, 8.441], [1.948, 3.514, 6.807], [9.054, 6.03, 15.734], [4.362, 10.316, 10.004], [2.856, 9.693, 6.037], [8.648, 7.568, 10.954], [8.283, 2.8, 11.282], [3.36, 5.757, 9.095], [6.198, 7.924, 10.908], [8.918, 1.364, 11.635], [8.104, 3.951, 9.008], [0.556, 2.949, 8.999], [3.469, 4.04, 6.757], [2.225, 5.311, 10.153], [7.447, 10.14, 6.784], [1.49, 6.337, 15.929], [5.001, 3.04, 11.869], [10.236, 9.21, 11.605], [2.369, 4.551, 11.609], [1.469, 3.213, 11.484], [3.98, 4.497, 8.262], [5.157, 0.792, 7.615], [3.936, 4.268, 11.947], [8.096, 10.509, 11.161], [3.305, 0.613, 10.905], [7.414, 4.981, 6.721], [8.863, 9.154, 10.625], [9.373, 7.931, 13.877], [6.763, 6.813, 19.564], [7.096, 8.04, 17.895], [7.212, 2.161, 19.535], [2.103, 3.258, 20.03], [0.222, 1.508, 18.811], [6.456, 5.638, 17.809], [8.666, 6.196, 19.72], [2.861, 3.515, 15.525], [5.445, 8.408, 20.157], [2.911, 0.817, 15.094], [1.846, 10.031, 23.756], [3.848, 10.674, 19.055], [1.844, 3.347, 22.231], [5.711, 6.971, 16.586], [5.344, 8.596, 22.236], [7.214, 9.901, 17.06], [3.594, 7.193, 21.75], [5.094, 5.745, 20.002], [8.846, 10.027, 23.761], [7.094, 9.715, 21.944], [1.844, 1.971, 23.703], [9.48, 8.933, 19.786], [9.348, 10.184, 16.911], [3.596, 0.682, 23.328], [3.576, 2.114, 19.325], [0.082, 3.477, 19.2], [1.845, 7.222, 23.706], [0.095, 9.714, 21.94], [0.098, 7.194, 21.749], [7.468, 3.131, 17.938], [0.094, 4.465, 21.938], [5.345, 3.348, 22.231], [7.096, 0.68, 23.329], [1.842, 4.78, 23.757], [7.093, 7.195, 21.75], [1.875, 5.376, 12.894], [3.594, 1.944, 21.747], [7.095, 5.931, 23.329], [0.097, 1.943, 21.745], [8.845, 3.347, 22.23], [8.879, 3.213, 20.147], [5.346, 4.776, 23.76], [3.704, 4.082, 18.006], [3.594, 5.931, 23.331], [7.096, 1.943, 21.746], [3.669, 10.307, 16.859], [0.096, 5.93, 23.328], [8.845, 7.218, 23.703], [0.011, 10.082, 18.511], [3.595, 4.465, 21.942], [0.234, 7.431, 17.706], [8.845, 8.597, 22.235], [5.472, 3.425, 16.052], [3.598, 9.717, 21.939], [8.845, 1.967, 23.699], [7.631, 0.292, 15.189], [1.846, 8.598, 22.233], [3.636, 8.698, 19.44], [0.096, 0.682, 23.327], [1.112, 5.42, 19.56], [3.254, 5.342, 19.537], [8.038, 2.829, 15.294], [5.344, 10.025, 23.765], [5.306, 2.791, 19.963], [8.846, 4.778, 23.758], [1.74, 8.478, 20.167], [9.577, 0.905, 15.026], [0.602, 2.047, 15.725], [-0.1, 7.067, 19.707], [5.346, 1.965, 23.698], [7.096, 4.465, 21.941], [5.342, 7.216, 23.706], [7.741, 4.437, 16.483], [5.024, 10.055, 13.77], [3.019, 9.64, 13.78], [7.007, 7.293, 13.099], [2.769, 1.708, 17.379], [9.101, 1.388, 13.207], [2.83, 8.608, 15.672], [3.025, 6.957, 18.358], [10.02, 4.432, 17.518], [-0.041, 5.948, 16.7], [7.332, 0.398, 18.753], [5.775, 8.473, 13.767], [6.707, 8.34, 15.332], [4.097, 5.756, 15.902], [6.314, 1.848, 14.924], [2.575, 10.168, 11.957], [5.846, 2.771, 13.208], [8.037, 7.051, 14.649], [0.348, 10.088, 14.145], [6.738, 5.842, 15.244], [1.932, 7.764, 17.052], [2.629, 6.548, 14.261]]}, "run_times": ["melt and quench of 2 cells with the learned potential PET-MAD, 64 runs (166 atoms): 2,160 to 4,729 s each on 4 vCPUs (Intel Xeon).", "r²SCAN relaxation, 128 runs (166 atoms): 83 to 837 s each on 16 vCPUs (AMD EPYC, Intel Xeon).", "HSE06 single point, 4 runs (166 atoms): 379 to 714 s each on 16 vCPUs (AMD EPYC, Intel Xeon)."]}